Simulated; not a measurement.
{"film": "amorphous In–Zn oxide (In:Zn = 2:1)", "defect": "one added H", "method": "Plane-wave PAW DFT in VASP 6.6.1, with the potentials In_d, Ga_d_GW, Zn, O and H, at 450 eV, in a periodic amorphous cell of about 72 metal atoms, made self-consistent at the one k-point (¼, ¼, ¼). Each run begins with a rough one in PBEsol, which in a charged cell gives a BRMIX warning, as it starts from neutral atoms. Every run is a single point at a structure that r²SCAN relaxed in our DFT code, in a cell that a learned potential had quenched. A defect's structure is a minimum from a search about one site. It needn't be the lowest there, nor its charge the stable one. The cell has one defect for about 100 O, and a uniform background cancels any charge. Its O are matched to the perfect film's by the least movement, which also names any vacant site, and a distance from the defect is from the nearest of that site and its H. The O K edge is the absorption of X-rays by one O's 1s electron, in the dipole approximation, as the mean of three polarisations. The cell is made self-consistent, without spin, with a whole 1s electron or half of one taken from that O and from the cell, in the meta-GGA r²SCAN or LAK. With that density held, the empty levels are found at four special k-points. A line's energy is its level, plus the cost in total energy of the whole hole in the same functional, plus one constant for each method, which puts crystalline ZnO's highest peak at 537.6 eV, the median of seven published spectra, which span 1.1 eV. Lines are Gaussians, 1 eV wide at half height, and there are no vibrations or excitations of a second electron. Everything is for 528 to 548 eV. The edge is where the cross-section first reaches 0.25 Mb, the mean energy is weighted by it, and a peak is a maximum that stands out by 3% of the highest. An initial-state shift is the depth of r²SCAN's 1s level with no hole, less the mean in the perfect cell. For that, the levels of the half of the atoms that lie furthest from the defect are aligned with the perfect cell's. The O is the hydroxyl's, or at a vacancy the one within 4 Å whose level the vacancy changes most, up or down. It's compared with the O at the same site of the perfect film. A film's spectrum would be the mean over all its O. The initial-state shifts aren't corrected for the charged defect's periodic images or background. In, Ga and Zn count as bonded to O within 2.65, 2.35 and 2.5 Å, and to H within 2.45, 2.2 and 2.25, and H to O within 1.3.", "film's_making": "The film is modelled by 8 cubic, periodic and stoichiometric cells of 168 atoms, with no surface and no hydrogen of their own. A learned potential cooled each from a melt, at 30 K/ps from 1,900 to 700 K, at no pressure. Most compositions were cooled more slowly, but those like this one then tend to crystallise. r²SCAN relaxed the cells to zero pressure, though a cube keeps a shear stress of about 1 GPa, and aged them: it put a vacancy (neutral, and +2) or a proton at each O, or a hydride beside each metal atom, relaxed, undid that and relaxed again, and kept any form that was over 0.04 eV lower with no O–O or metal–metal bond. A wider search can still find lower ones. A sputtered or ALD film isn't made so, and its structure may differ.", "known_errors": "At three sites in r²SCAN with a whole hole, a 3×3×3 mesh in place of the four k-points changed the cross-section by 1% on average, and moved the edge and peaks by at most 0.1 eV, though a faint peak can come or go. No larger cell was tried, and no second code has repeated a spectrum.", "lab_check": "Six measured peaks of crystalline β-Ga₂O₃, In₂O₃ and Mg(OH)₂ were compared with our nearest ones. On the scale that we had fixed beforehand, from the highest peaks of ZnO and MgO, r²SCAN's with a whole hole were 1.0 eV off on average, or 30% of the peaks' spacing, which misses our bar of 15%. That matched different peaks of MgO, so after seeing the spectra we set the scale here on ZnO alone. On it the miss is 0.5 eV (15%) with a whole hole in either functional, which is no fresh test. Half a hole does as well on the oxides, but gives no separate first peak in the hydroxide. The heights weren't checked, and we found no measured spectrum of a film like these or of a defect.", "series": "O K edges: added H atoms in amorphous In–Zn oxide (In:Zn = 2:1)", "cell": {"name": "cell 7, site 115", "atoms_with_no_defect": "In48 Zn24 O96", "side_Å": 13.01, "film's_density_g/cm³": 6.48}, "charge": "+1", "hydrogen_is": "a hydroxyl", "atoms_within_4_Å_of_the_defect_or_described_below,_by_their_numbers_in_this_cell,_xyz_in_Å": "H 168: 0.00 0.00 0.00; O 115: 0.55 0.35 0.72; O 125: -0.13 -0.97 -1.89; Zn 58: 1.94 -1.15 0.87; In 46: -0.28 1.02 -2.39; In 30: -0.44 1.36 2.41; In 36: -2.74 -0.57 -0.18; O 73: -2.09 -0.36 1.88; O 111: -2.43 1.07 -1.41; O 87: -0.45 2.83 -1.29; O 158: 1.77 1.46 -2.15; O 105: 3.10 -0.92 -0.78; In 21: 1.78 -2.02 -2.00; In 45: -0.75 -1.75 2.83; O 93: -1.48 2.81 1.37; Zn 51: -2.21 2.69 -0.33; In 15: 1.41 3.16 -0.50; O 89: 1.83 -3.03 -0.10; O 80: 1.27 -2.28 2.47; O 100: -2.56 -2.40 -0.96; O 112: 3.09 -0.02 2.10; O 138: 0.19 -0.08 3.81; Zn 57: 3.52 0.87 -1.31; In 44: -1.52 -2.38 -2.78", "about_this_form": ["A wider search in r²SCAN has since found a lower form at this site and charge.", "The film doesn't go back once this defect is undone, so its changes include a lasting rearrangement."], "O": "atom 115", "is": "a hydroxyl's O", "neighbours_(and_how_many_O_each_metal_has)": "Zn at 2.05 Å (5 O), In at 2.20 Å (6 O); H at 0.969 Å", "from_the_defect_Å": 0.97, "in_the_perfect_film": "Zn at 1.98 Å (4 O), In at 2.07 Å (6 O), In at 2.25 Å (6 O)", "moved_from_there_Å": 0.7, "initial-state_shift_in_r²SCAN_eV": 0.62, "of_which_the_change_from_the_perfect_film_eV": 0.73, "absorption_in_the_perfect_film": {"cross-section_in_Mb_at_every_0.5_eV_from_528_eV": {"r²SCAN, whole hole": "0.00 0.00 0.00 0.01 0.03 0.10 0.21 0.36 0.57 0.84 0.93 0.86 0.73 0.66 0.71 0.79 0.74 0.75 0.81 0.76 0.63 0.56 0.54 0.48 0.42 0.40 0.42 0.39 0.33 0.28 0.25 0.27 0.30 0.32 0.33 0.33 0.33 0.33 0.35 0.37 0.39", "r²SCAN, half a hole": "0.00 0.00 0.01 0.03 0.08 0.16 0.27 0.40 0.63 0.86 0.94 0.85 0.76 0.80 0.91 0.89 0.84 0.93 0.99 0.92 0.85 0.81 0.71 0.59 0.53 0.53 0.53 0.48 0.40 0.33 0.31 0.33 0.35 0.36 0.36 0.36 0.36 0.36 0.38 0.40 0.42", "LAK, whole hole": "0.00 0.00 0.00 0.01 0.04 0.10 0.22 0.37 0.58 0.83 0.92 0.85 0.72 0.64 0.71 0.78 0.72 0.72 0.78 0.74 0.62 0.55 0.52 0.47 0.41 0.39 0.39 0.37 0.32 0.27 0.25 0.26 0.30 0.32 0.32 0.32 0.32 0.33 0.34 0.36 0.39"}, "peaks_in_eV_(and_Mb)": {"r²SCAN, whole hole": "532.9 (0.94), 535.5 (0.79), 537.0 (0.81)", "r²SCAN, half a hole": "532.9 (0.95), 535.2 (0.93), 537.0 (0.99)", "LAK, whole hole": "532.9 (0.92), 535.5 (0.78), 537.1 (0.78)"}, "edge_eV": {"r²SCAN, whole hole": 531.14, "r²SCAN, half a hole": 530.92, "LAK, whole hole": 531.11}, "mean_energy_eV": {"r²SCAN, whole hole": 537.98, "r²SCAN, half a hole": 538.01, "LAK, whole hole": 537.95}}, "absorption_with_the_defect": {"cross-section_in_Mb_at_every_0.5_eV_from_528_eV": {"r²SCAN, whole hole": "0.00 0.00 0.00 0.00 0.00 0.00 0.01 0.05 0.13 0.25 0.39 0.54 0.73 0.90 1.01 1.00 0.84 0.69 0.65 0.73 0.86 0.95 0.89 0.89 0.91 0.81 0.63 0.53 0.49 0.44 0.40 0.37 0.35 0.35 0.33 0.30 0.31 0.31 0.31 0.34 0.37", "r²SCAN, half a hole": "0.00 0.00 0.00 0.00 0.00 0.00 0.02 0.06 0.12 0.22 0.32 0.43 0.52 0.65 0.81 0.89 0.78 0.70 0.76 0.87 0.95 0.86 0.81 0.96 1.14 1.11 0.97 0.89 0.79 0.67 0.57 0.49 0.47 0.44 0.39 0.37 0.37 0.36 0.37 0.40 0.41", "LAK, whole hole": "0.00 0.00 0.00 0.00 0.00 0.00 0.01 0.05 0.15 0.26 0.40 0.54 0.72 0.89 1.00 1.01 0.86 0.70 0.63 0.70 0.82 0.94 0.91 0.85 0.88 0.82 0.64 0.51 0.47 0.44 0.40 0.37 0.35 0.35 0.34 0.30 0.30 0.30 0.30 0.33 0.36"}, "peaks_in_eV_(and_Mb)": {"r²SCAN, whole hole": "535.2 (1.03), 538.5 (0.95), 539.9 (0.92)", "r²SCAN, half a hole": "535.4 (0.90), 537.9 (0.95), 540.2 (1.16)", "LAK, whole hole": "535.3 (1.03), 538.6 (0.95)"}, "edge_eV": {"r²SCAN, whole hole": 532.49, "r²SCAN, half a hole": 532.65, "LAK, whole hole": 532.46}, "mean_energy_eV": {"r²SCAN, whole hole": 538.96, "r²SCAN, half a hole": 539.6, "LAK, whole hole": 538.93}}, "change_from_the_perfect_film_eV": {"edge": {"r²SCAN, whole hole": 1.35, "r²SCAN, half a hole": 1.73, "LAK, whole hole": 1.35}, "mean energy": {"r²SCAN, whole hole": 0.98, "r²SCAN, half a hole": 1.59, "LAK, whole hole": 0.97}}, "run_times": ["r²SCAN ground state, with core levels and field gradients, in VASP, 2 runs (168 to 169 atoms): 572 to 639 s each on 16 vCPUs (AMD EPYC, Intel Xeon).", "r²SCAN single point with a core hole, and its absorption at that density, in VASP, 2 runs (168 to 169 atoms): 1,923 to 2,447 s each on 16 vCPUs (AMD EPYC, Intel Xeon).", "r²SCAN single point with half a core hole, and its absorption at that density, in VASP, 2 runs (168 to 169 atoms): 2,521 to 2,573 s each on 16 vCPUs (AMD EPYC).", "LAK single point with a core hole, and its absorption at that density, in VASP, 2 runs (168 to 169 atoms): 2,740 to 8,641 s each on 16 vCPUs (AMD EPYC).", "LAK ground state, with core levels and field gradients, in VASP, 2 runs (168 to 169 atoms): 718 to 770 s each on 16 vCPUs (AMD EPYC, Intel Xeon)."]}